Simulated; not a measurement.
{"material": "Ni₃Si on BAs(001)", "family": "metallic compounds on III–V and II–VI semiconductors", "design": {"semiconductor": "BAs", "face": "(001)", "contact": "Ni3Si"}, "name": "Ni₃Si on BAs(001)", "semiconductor": "BAs", "semiconductor_face": "(001)", "contact": "Ni3Si", "contact_structure": "Cu₃Au type", "contact_space_group": "Pm-3m", "spin": "none, so any magnetic order is left out", "terminating_element": null, "segregated_element": null, "method": "Periodic cells of alternating semiconductor and contact, each with two interfaces and its own orientation of the contact, which takes the strain. The learned potential PET-MAD chose each cell's endings and arrangement. Our DFT code then relaxed all but the semiconductor's middle in r²SCAN (PAW, 480 eV). A barrier joins r²SCAN's Fermi level to the bulk's HSE06 band edges through the electrostatic potential in that middle, with spin–orbit coupling in the valence edge. It and the interface energy are means of the cell's two interfaces. The interface energy is against the bulk semiconductor and the strained contact, whose strain energy is the learned potential's, at the chemical potentials given, which are in the middle of any range that is left free, and against the pure element for any added atoms. That with no reservoir has each cell at the potentials that favour it least, of those that the two crystals allow. A relaxation has settled once its forces are under 0.12 eV/Å and the next step promises under 0.03 eV, or once they are under 0.35 eV/Å and two steps have gained under 0.03 eV.", "check_against_measurements": {"summary": "This method failed its comparison with measurements on such contacts. Against 47 published barriers of cleanly laid contacts on III–V crystals, nearly all pure metals and two on an antimony-covered face, it was 0.30 eV off (root mean square), and 0.19 eV too low on average. The difference between two contacts on one crystal was 0.22 eV off, which is worse than the 0.17 eV of predicting none, though the difference between two semiconductors under one metal did beat that. These compounds, the ordered alloys and interface energies are unchecked. So these values are this method's, and aren't known to be a real contact's.", "properties": {}}, "notes": ["with one cell, the barrier is that of the arrangement found, and another search could give a different one", "arsenic's chemical potential is against its layers as r²SCAN relaxed them, which lie much further apart than in grey arsenic", "every interface is clean and at 0 K; the search lets the outer 3 to 4 Å of each crystal mix, which for a reactive metal can take up most or all of the contact, as that may be only 11 Å thick", "the search is short and can miss the lowest arrangement, and the barriers have no image lowering or band bending", "the k-mesh is shifted to leave out the zone's centre, so states at a band's very edge aren't sampled; a negative barrier means that the Fermi level lies in the band, and its size is rough", "VASP supplied the band edges' small steps from the k-mesh to the true extrema, and the spin–orbit shift"], "caution": "Some of these results are doubtful; see the notes after them.", "electron_barrier_eV": 1.44, "hole_barrier_eV": 0.32, "hse06_band_gap_eV": 1.76, "interface_energy_J_per_m2": 0.9, "interface_energy_with_no_reservoir_J_per_m2": 1.17, "values_are": "means over the cells", "cells_without_a_result": 0, "barrier_standard_error_eV": 0.14, "barrier_standard_error_is": "from the 0.14 eV by which such a contact's cells usually scatter", "chemical_potentials_against_the_elements_eV": {"B": -0.1, "As": -0.1, "Ni": -0.29, "Si": -0.87}, "cells": [{"contact_face": "(100)", "contact_strains_percent": [-2.3, -2.3], "area_angstrom2": 45.8, "formula": "As36B32Ni52Si16", "electron_barrier_eV": 1.44, "hole_barrier_eV": 0.32, "interface_energy_J_per_m2": 0.9, "rough_electron_barriers_at_the_semiconductors_upper_and_lower_faces_from_the_field_in_its_middle_eV": [1.5, 1.38], "k_mesh": [4, 4, 1], "largest_force_eV_per_angstrom": 0.043, "relaxation_settled": true, "thickest_mixed_layer_angstrom": 0.0, "contact_atoms": 68, "contact_atoms_over_3.6_angstrom_from_the_semiconductors": 48, "structure_from_the_learned_potential": {"lattice_angstrom": [[6.769, 0.0, 0.0], [0.0, 6.769, 0.0], [-0.002, 3.375, 36.443]], "species": ["Si", "Si", "Si", "Si", "Ni", "Ni", "Ni", "Ni", "Ni", "Ni", "Ni", "Ni", "Ni", "Ni", "As", "As", "As", "As", "B", "B", "B", "B", "As", "As", "As", "As", "B", "B", "B", "B", "As", "As", "As", "As", "B", "B", "B", "B", "As", "As", "As", "As", "B", "B", "B", "B", "As", "As", "As", "As", "B", "B", "B", "B", "As", "As", "As", "As", "B", "B", "B", "B", "As", "As", "As", "As", "B", "B", "B", "B", "As", "As", "As", "As", "B", "B", "B", "B", "As", "As", "As", "As", "Ni", "Ni", "Ni", "Ni", "Ni", "Ni", "Si", "Si", "Ni", "Ni", "Ni", "Ni", "Si", "Si", "Ni", "Ni", "Ni", "Ni", "Ni", "Ni", "Ni", "Ni", "Si", "Si", "Si", "Si", "Ni", "Ni", "Ni", "Ni", "Ni", "Ni", "Ni", "Ni", "Ni", "Ni", "Ni", "Ni", "Si", "Si", "Si", "Si", "Ni", "Ni", "Ni", "Ni", "Ni", "Ni", "Ni", "Ni", "Ni", "Ni", "Ni", "Ni"], "cartesian_positions_angstrom": [[5.08, 0.038, -12.314], [1.695, 3.422, -12.314], [5.08, 3.348, -12.311], [1.695, 6.732, -12.311], [6.628, 5.076, -12.313], [3.53, 5.076, -12.311], [3.243, 1.691, -12.313], [0.146, 1.691, -12.311], [5.077, 1.693, -10.737], [1.693, 5.078, -10.737], [3.383, 3.383, -10.552], [6.773, 3.383, -10.553], [3.389, 6.768, -10.553], [-0.002, 6.768, -10.552], [3.384, 5.076, -8.985], [6.772, 5.076, -8.984], [3.387, 1.692, -8.984], [6.768, 1.692, -8.985], [5.077, 5.078, -7.779], [1.693, 1.693, -7.779], [1.693, 5.079, -7.763], [5.078, 1.694, -7.763], [5.077, 3.386, -6.58], [5.077, 0.002, -6.581], [1.693, 3.387, -6.581], [1.693, 0.001, -6.58], [3.385, 3.386, -5.383], [3.385, 6.771, -5.383], [0.0, 3.386, -5.383], [0.0, 6.771, -5.383], [3.384, 5.079, -4.188], [3.386, 1.694, -4.189], [0.002, 5.079, -4.189], [-0.001, 1.694, -4.189], [5.077, 1.692, -2.992], [5.077, 5.077, -2.992], [1.692, 1.692, -2.992], [1.692, 5.077, -2.992], [5.077, 3.384, -1.795], [5.077, 6.769, -1.795], [1.692, 3.384, -1.795], [1.692, 6.769, -1.795], [0.0, 6.769, -0.598], [0.0, 3.384, -0.598], [3.384, 6.769, -0.598], [3.384, 3.384, -0.598], [0.0, 1.692, 0.598], [0.0, 5.077, 0.598], [3.384, 1.692, 0.598], [3.384, 5.077, 0.598], [1.692, 5.077, 1.795], [1.692, 1.692, 1.795], [5.077, 5.077, 1.795], [5.077, 1.692, 1.795], [1.692, 6.769, 2.992], [1.692, 3.384, 2.992], [5.077, 6.769, 2.992], [5.077, 3.384, 2.992], [3.384, 3.383, 4.184], [3.384, 6.766, 4.19], [-0.001, 3.382, 4.184], [-0.0, 6.767, 4.19], [3.385, 5.07, 5.384], [3.384, 1.695, 5.383], [-0.001, 5.07, 5.383], [-0.001, 1.695, 5.383], [5.076, 1.698, 6.58], [5.076, 5.064, 6.58], [1.691, 1.698, 6.579], [1.691, 5.064, 6.578], [1.69, 6.766, 7.756], [5.074, 6.766, 7.756], [5.076, 3.381, 7.795], [1.692, 3.381, 7.794], [6.766, 6.765, 8.935], [3.381, 6.765, 8.935], [6.769, 3.38, 8.993], [3.384, 3.38, 8.994], [-0.001, 1.644, 10.178], [3.383, 1.643, 10.178], [3.383, 5.118, 10.179], [-0.0, 5.117, 10.179], [5.075, 1.5, 11.742], [5.075, 5.257, 11.742], [1.69, 1.504, 11.742], [1.69, 5.253, 11.744], [3.384, 3.379, 11.875], [6.761, 3.379, 11.875], [1.69, 3.379, 13.453], [5.074, 3.379, 13.458], [6.767, 1.61, 13.502], [3.381, 1.61, 13.502], [6.766, 5.146, 13.502], [3.382, 5.146, 13.502], [1.69, 6.763, 13.542], [5.075, 6.763, 13.544], [6.766, 6.762, 15.298], [6.767, 3.378, 15.247], [3.382, 6.762, 15.298], [3.381, 3.378, 15.247], [5.074, 1.699, 15.264], [5.074, 5.056, 15.268], [1.69, 1.698, 15.268], [1.69, 5.056, 15.264], [5.076, 6.76, 17.043], [5.076, 3.379, 17.039], [1.692, 6.764, 17.043], [1.692, 3.375, 17.039], [6.761, 1.695, 17.042], [6.772, 5.059, 17.042], [3.388, 1.695, 17.042], [3.377, 5.058, 17.042], [6.767, 6.761, 18.806], [6.767, 3.377, 18.815], [3.383, 6.761, 18.806], [3.383, 3.377, 18.815], [5.075, 1.684, 18.824], [5.075, 5.068, 18.802], [1.69, 1.684, 18.802], [1.69, 5.069, 18.824], [5.077, 6.771, 20.58], [5.077, 3.366, 20.582], [1.693, 6.75, 20.581], [1.693, 3.387, 20.581], [6.798, 1.682, 20.582], [6.737, 5.069, 20.582], [3.352, 1.681, 20.583], [3.414, 5.07, 20.582], [6.768, 6.76, 22.361], [6.768, 3.376, 22.36], [3.384, 6.76, 22.362], [3.384, 3.375, 22.36], [5.076, 1.682, 22.292], [5.076, 5.068, 22.4], [1.691, 1.683, 22.4], [1.692, 5.067, 22.292]]}, "structure_relaxed_in_r2scan": {"lattice_angstrom": [[6.769, 0.0, 0.0], [0.0, 6.769, 0.0], [-0.002, 3.377, 36.477]], "species": ["Si", "Si", "Si", "Si", "Ni", "Ni", "Ni", "Ni", "Ni", "Ni", "Ni", "Ni", "Ni", "Ni", "As", "As", "As", "As", "B", "B", "B", "B", "As", "As", "As", "As", "B", "B", "B", "B", "As", "As", "As", "As", "B", "B", "B", "B", "As", "As", "As", "As", "B", "B", "B", "B", "As", "As", "As", "As", "B", "B", "B", "B", "As", "As", "As", "As", "B", "B", "B", "B", "As", "As", "As", "As", "B", "B", "B", "B", "As", "As", "As", "As", "B", "B", "B", "B", "As", "As", "As", "As", "Ni", "Ni", "Ni", "Ni", "Ni", "Ni", "Si", "Si", "Ni", "Ni", "Ni", "Ni", "Si", "Si", "Ni", "Ni", "Ni", "Ni", "Ni", "Ni", "Ni", "Ni", "Si", "Si", "Si", "Si", "Ni", "Ni", "Ni", "Ni", "Ni", "Ni", "Ni", "Ni", "Ni", "Ni", "Ni", "Ni", "Si", "Si", "Si", "Si", "Ni", "Ni", "Ni", "Ni", "Ni", "Ni", "Ni", "Ni", "Ni", "Ni", "Ni", "Ni"], "cartesian_positions_angstrom": [[5.078, 0.046, -12.359], [1.694, 3.431, -12.36], [5.078, 3.336, -12.36], [1.694, 6.72, -12.359], [6.613, 5.075, -12.31], [3.543, 5.076, -12.31], [3.228, 1.691, -12.31], [0.159, 1.691, -12.31], [5.078, 1.691, -10.759], [1.693, 5.076, -10.759], [3.385, 3.383, -10.558], [6.771, 3.383, -10.558], [3.386, 6.768, -10.558], [0.0, 6.767, -10.558], [3.369, 5.075, -8.991], [6.786, 5.075, -8.991], [3.402, 1.691, -8.991], [6.753, 1.691, -8.991], [5.078, 5.076, -7.802], [1.693, 1.691, -7.802], [1.693, 5.075, -7.763], [5.077, 1.691, -7.763], [5.077, 3.386, -6.584], [5.077, -0.004, -6.584], [1.693, 3.381, -6.584], [1.693, 0.001, -6.584], [3.385, 3.384, -5.386], [3.385, 6.768, -5.386], [0.0, 3.384, -5.386], [0.0, 6.768, -5.386], [3.382, 5.076, -4.189], [3.387, 1.692, -4.189], [0.002, 5.076, -4.189], [-0.002, 1.692, -4.189], [5.077, 1.692, -2.992], [5.077, 5.077, -2.992], [1.692, 1.692, -2.992], [1.692, 5.077, -2.992], [5.077, 3.384, -1.795], [5.077, 6.769, -1.795], [1.692, 3.384, -1.795], [1.692, 6.769, -1.795], [0.0, 6.769, -0.598], [0.0, 3.384, -0.598], [3.384, 6.769, -0.598], [3.384, 3.384, -0.598], [0.0, 1.692, 0.598], [0.0, 5.077, 0.598], [3.384, 1.692, 0.598], [3.384, 5.077, 0.598], [1.692, 5.077, 1.795], [1.692, 1.692, 1.795], [5.077, 5.077, 1.795], [5.077, 1.692, 1.795], [1.692, 6.769, 2.992], [1.692, 3.384, 2.992], [5.077, 6.769, 2.992], [5.077, 3.384, 2.992], [3.384, 3.384, 4.188], [3.384, 6.768, 4.186], [-0.0, 3.384, 4.188], [0.0, 6.768, 4.187], [3.385, 5.077, 5.383], [3.385, 1.69, 5.382], [-0.001, 5.077, 5.384], [-0.001, 1.69, 5.382], [5.076, 1.693, 6.578], [5.076, 5.073, 6.578], [1.692, 1.692, 6.576], [1.692, 5.073, 6.577], [1.692, 6.767, 7.772], [5.077, 6.767, 7.773], [5.077, 3.382, 7.775], [1.692, 3.382, 7.773], [6.769, 6.765, 8.968], [3.384, 6.765, 8.968], [6.769, 3.382, 8.969], [3.383, 3.382, 8.969], [-0.0, 1.675, 10.178], [3.384, 1.675, 10.178], [3.383, 5.087, 10.179], [-0.0, 5.087, 10.179], [5.076, 1.528, 11.75], [5.076, 5.23, 11.75], [1.692, 1.532, 11.75], [1.691, 5.226, 11.751], [3.386, 3.379, 11.927], [6.764, 3.379, 11.927], [1.691, 3.378, 13.5], [5.076, 3.378, 13.504], [6.769, 1.605, 13.506], [3.382, 1.605, 13.506], [6.767, 5.151, 13.507], [3.385, 5.151, 13.507], [1.691, 6.762, 13.544], [5.076, 6.763, 13.545], [6.768, 6.762, 15.297], [6.768, 3.378, 15.254], [3.384, 6.762, 15.297], [3.383, 3.378, 15.254], [5.076, 1.694, 15.27], [5.076, 5.061, 15.276], [1.691, 1.694, 15.275], [1.691, 5.061, 15.27], [5.076, 6.759, 17.062], [5.076, 3.381, 17.051], [1.691, 6.765, 17.062], [1.691, 3.374, 17.051], [6.759, 1.689, 17.054], [6.777, 5.065, 17.054], [3.393, 1.69, 17.054], [3.374, 5.065, 17.054], [6.768, 6.761, 18.824], [6.768, 3.377, 18.824], [3.384, 6.761, 18.824], [3.384, 3.377, 18.824], [5.076, 1.684, 18.844], [5.076, 5.069, 18.813], [1.691, 1.684, 18.813], [1.691, 5.069, 18.844], [5.076, 6.778, 20.577], [5.076, 3.36, 20.577], [1.692, 6.744, 20.577], [1.692, 3.393, 20.577], [6.81, 1.685, 20.606], [6.727, 5.068, 20.606], [3.342, 1.685, 20.606], [3.425, 5.068, 20.606], [6.768, 6.761, 22.388], [6.768, 3.376, 22.389], [3.384, 6.761, 22.388], [3.384, 3.376, 22.388], [5.076, 1.684, 22.317], [5.076, 5.068, 22.438], [1.692, 1.684, 22.438], [1.692, 5.069, 22.317]]}}], "notes_on_the_results": {"notes": ["in cell 1 the two interfaces together are rich in the semiconductor's anions, as the search could choose among a face's endings and add atoms; a real contact with fewer to draw on could have another barrier", "the search could add or remove atoms at the chemical potentials given, as if from a reservoir, and the interface energy includes what that gained; had the two crystals been their only source, with pure elements left over, the same cells would give 1.17 J/m², or less if those elements reacted in turn"]}, "run_times": ["structure search with the learned potential PET-MAD, 2 runs (136 to 172 atoms): 598 to 1,252 s each on 16 vCPUs (AMD EPYC, Intel Xeon).", "r²SCAN relaxation in our DFT code (136 atoms): 159 s on 16 vCPUs (Intel Xeon).", "r²SCAN single point in our DFT code (136 atoms): 846 s on 16 vCPUs (Intel Xeon)."]}